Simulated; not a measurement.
{"molecule": "GaClI", "what": "The cross section and rate for the ionisation of chloroiodogallium by electrons, with its polarisability, in the gas", "formula": "ClGaI", "about": "Each species is calculated as one molecule in vacuum, in its lowest form found. Molecules are chosen to fill series, and some have never been made.", "series": ["The ions of MClI, in the gas", "The ions of GaIX, in the gas", "The ions of GaClX, in the gas", "The ions of GaClₙI, in the gas", "The ions of GaCl₂₋ₙIₙ, in the gas", "The ions of GaClIₙ, in the gas"], "method": {"structure": "The lowest form found of the neutral, a doublet, from starts that the learned potential OrbMol-v2 proposed. It was relaxed in ωB97X-D3(BJ), in PySCF.", "cross_section": "The binary-encounter-Bethe (BEB) model of Kim and Rudd (Phys. Rev. A 50, 3954), a formula with no fitted constant, on the binding and kinetic energies of Hartree–Fock orbitals from PySCF 2.15.1. Those are in def2-TZVP. The level with the largest share (94%) of the orbital that ωB97X-D3(BJ)'s ion lacks is moved to ωB97M-V's vertical ionisation energy, as is any that lies above that, and the others keep Hartree–Fock's energies, which are often too deep. The rates depend strongly on those levels, so they're rougher than the peak. It's the total over all the ions that a collision gives, but leaves out excitation followed by autoionisation. Orbitals of like energies are listed together. Atoms beyond Ne have that basis uncontracted, and SBKJC core potentials, after Huo and Kim (Chem. Phys. Lett. 319, 576). Ionisation from those cores is left out.", "on_G₀W₀'s_levels": "The same sum, on ωB97X-D3(BJ)'s orbitals in that basis, with their binding energies from PySCF's G₀W₀ (density-fitted, by analytic continuation), and with no level moved. Each estimates a band of the photoelectron spectrum, without spin–orbit coupling, though beyond about 20 eV a real band often breaks up into satellites. Levels that DFT puts deeper than 40 eV only keep DFT's energies, and are marked so. A level's make-up is Löwdin's, in the free atoms' orbitals. Each spin has levels of its own, which only roughly stand for the ion's multiplets.", "dipole_and_polarisability": "ωB97M-V without its VV10 term, in PySCF, with all electrons in x2c-TZVPPall and diffuse functions. The polarisability is the electronic part alone, from the dipole in small static fields."}, "checks_against_measurements": ["On 13 measured peak cross sections of main-group molecules (etchants, CO2 and halides of Si, Ga, Ge and Sn), BEB on Hartree–Fock's levels is off by a mean of 1.54 Å² (20.6%), and it misses the limits that were set beforehand (20% in values, 50% in their differences, and 85% of those with the right sign). Its mean signed error is -9.8%, and its largest is 3.71 Å². Its differences between related molecules are 38% off, and 10 of the 11 that are clearly not zero have the right sign. On those 13, BEB on G₀W₀'s levels is off by 22.7%, and misses the limits too. On 7 more (alcohols, oxides of nitrogen and C2H2), which are too few to judge, the two are off by 12.5% and 20.6%, or 16.1% and 19.5% with a rough value for SiMe4.", "The rates, and the cross sections away from the peak, aren't checked.", "On 240 measured photoelectron bands up to 20 eV, of 50 small closed-shell molecules with no metal (matched in order), G₀W₀ is off by a mean of 0.24 eV (1.6%) and at most 1.0 eV, which passes the limit of 3% that was set beforehand. On 58 measured first bands of closed shells, many with heavy atoms, G₀W₀ is off by a mean of 0.15 eV (1.3%) and at most 0.5 eV, which passes the limit of 3% that was set beforehand. Radicals' aren't checked.", "On 16 measured polarisabilities (of hydrides, halides, three metallocenes and OsO4), ωB97M-V is off by a mean of 0.31 Å³ (3.6%), which passes the limit of 6% that was set beforehand, as do its trends. It had no case like this one, so this counts as unchecked."], "vertical_ionisation_energy_eV": {"ωB97M-V": 8.7, "PBE0-D3(BJ)": 8.69, "r²SCAN-D4": 8.77, "B2GP-PLYP-D3(BJ)": 8.61, "CCSD(T)": 8.6}, "Hartree–Fock_orbitals_[binding_eV,kinetic_eV,electrons]": [[9.2, 21.3, 1, "moved to the ionisation energy"], [10.6, 13.8, 4], [12.0, 21.0, 1], [12.8, 22.6, 4], [13.2, 20.7, 1], [15.2, 21.8, 1], [16.3, 20.9, 1], [24.2, 12.6, 1], [24.7, 12.8, 1], [29.2, 28.2, 2], [33.7, 349.5, 10], [124.9, 166.7, 6], [180.9, 88.6, 2]], "BEB_cross_section_Å²": {"10 eV": 0.153, "12 eV": 0.878, "15 eV": 2.77, "20 eV": 5.67, "30 eV": 8.91, "50 eV": 11.0, "70 eV": 11.1, "100 eV": 10.4, "200 eV": 7.91, "500 eV": 4.62, "1000 eV": 2.83}, "its_peak": {"eV": 61, "Å²": 11.2}, "BEB_rate_coefficient_for_Maxwellian_electrons_m³_per_s": {"kT = 2 eV": {"value": 4.8e-16, "with_the_methods'_highest_and_lowest_ionisation_energies": [4.7e-16, 4.9e-16]}, "kT = 3 eV": {"value": 3.5e-15, "with_the_methods'_highest_and_lowest_ionisation_energies": [3.5e-15, 3.6e-15]}, "kT = 5 eV": {"value": 2.1e-14, "with_the_methods'_highest_and_lowest_ionisation_energies": [2e-14, 2.1e-14]}, "kT = 10 eV": {"value": 9.4e-14, "with_the_methods'_highest_and_lowest_ionisation_energies": [9.3e-14, 9.4e-14]}}, "on_G₀W₀'s_levels": {"G₀W₀_levels_[binding_eV,kinetic_eV,electrons,make-up]": [[8.8, 23.7, 1, "31% Ga 4s, 29% I 5p"], [10.2, 14.8, 3, "90% I 5p"], [10.4, 14.3, 1, "92% I 5p"], [11.6, 23.6, 1, "53% Cl 3p, 32% I 5p"], [12.0, 23.0, 4, "82% Cl 3p"], [12.5, 22.1, 1, "45% Cl 3p, 38% I 5p"], [14.5, 22.0, 1, "43% Cl 3p, 32% Ga 4s"], [15.1, 21.5, 1, "40% Ga 4s, 37% Cl 3p"], [21.3, 18.2, 2, "83% I 5s"], [24.7, 93.3, 1, "67% Cl 3s, 21% Ga 3d"], [24.9, 103.4, 1, "65% Cl 3s, 24% Ga 3d"], [27.5, 270.8, 2, "78% Ga 3d"], [27.6, 352.4, 8, "99% Ga 3d"], [106.7, 165.6, 6, "100% Ga 3p", "DFT's"], [157.6, 87.9, 2, "100% Ga 3s", "DFT's"]], "BEB_cross_section_Å²": {"10 eV": 0.134, "12 eV": 1.01, "15 eV": 3.19, "20 eV": 6.25, "30 eV": 9.72, "50 eV": 11.9, "70 eV": 11.9, "100 eV": 11.2, "200 eV": 8.55, "500 eV": 5.03, "1000 eV": 3.1}, "its_peak": {"eV": 60, "Å²": 12.0}, "BEB_rate_coefficient_for_Maxwellian_electrons_m³_per_s": {"kT = 2 eV": 5.4e-16, "kT = 3 eV": 4e-15, "kT = 5 eV": 2.3e-14, "kT = 10 eV": 1e-13}, "agreement": "Its first level, at 8.77 eV, is within 1% of ωB97M-V's vertical ionisation energy without its spin–orbit shift. Its peak is 8% above that on Hartree–Fock's levels, and its rate at kT = 3 eV is 14% above theirs."}, "in_ωB97M-V": {"dipole_moment_D": 1.62, "mean_polarisability_Å³": 12.6}, "atoms_in_ωB97X-D3(BJ)_Å": "Ga 0.000 0.000 0.000; Cl -0.453 1.167 1.756; I 2.382 -0.399 -0.605", "run_times": ["ωB97X-D3(BJ) relaxations of a neutral species, with its vibrations, and its single points in four functionals and with spin–orbit coupling, and its ions at that structure, its Hartree–Fock orbitals and its dipole in small fields, in PySCF (3 atoms): 176 s on 4 vCPUs (AMD EPYC).", "ωB97X-D3(BJ) single points of a neutral and its cation, with the neutral's Hartree–Fock orbitals and G0W0 levels, in PySCF (3 atoms): 64 s on 4 vCPUs (AMD EPYC)."]}